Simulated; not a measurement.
{"formula": "RbIO4", "space_group": "I4_1/a", "property": "orbital make-up of the electronic states", "method": {"name": "r²SCAN, with Löwdin's projections of the states", "program": "our DFT code", "known_error": "In our tests on 61 crystals, our DFT code and VASP agreed within 0.05 eV on a centre and 1 point on a share nine times in ten, but another choice of orbitals often changes a share by 10 to 60% of itself, and typically moves a centre by 0.1 eV, or by 0.3 for an early metal's d and 0.7 for a metal's p."}, "notes": ["Our DFT code projects the states on free atoms' orbitals, made orthogonal by Löwdin's method, and our own script averages over energy, so counts and shares are approximate.", "A shell's centre is the mean energy of the middle 80% of its filled states, over all its element's atoms, and its marks are the means around their 10% and 90% points. Its count includes its share of the bonds, so a formally empty shell has one too.", "What a shell has below the lowest energy that is counted, as in the 2s bands of N, O and F, is left out, so its count can be short.", "Energies are from the valence-band top, and states are counted down to −12 eV, or −17 for Rb 4p. A shell may have gaps between its marks, so its centre is a mean and needn't be a level. Weight in a distant band can pull a mark far out, and the centre too.", "The shares of the highest filled and the lowest empty state are means over any states that are degenerate with them. Those within 0.3 eV can differ, since a flatter band nearby can outweigh that state.", "These states are calculated without spin–orbit coupling, which would split I 5p and Rb 4p.", "The remaining notes are on the crystal's structure and ground state.", "The gap in r²SCAN is typically 20 to 30% too narrow, by our tests."], "caution": "Some of these results are doubtful; see the notes after them.", "values": {"filled_shells": {"Rb 4p": {"electrons_per_atom": 6.0, "centre_eV": -7.17, "lower_mark_eV": -7.3, "upper_mark_eV": -6.7}, "I 5p": {"electrons_per_atom": 1.6, "centre_eV": -4.36, "lower_mark_eV": -4.6, "upper_mark_eV": -3.4}, "O 2p": {"electrons_per_atom": 4.9, "centre_eV": -1.33, "lower_mark_eV": -4.7, "upper_mark_eV": -0.1}}, "shares_within_0.3_eV_of_the_valence_band_top_percent": {"O 2p": 98, "the rest": 2}, "shares_within_0.3_eV_of_the_conduction_band_bottom_percent": {"O 2p": 46, "the rest": 54}, "shares_of_the_highest_filled_state_percent": {"O 2p": 98, "the rest": 2}, "shares_of_the_lowest_empty_state_percent": {"O 2p": 43, "the rest": 57}}, "structure": {"origin_choice": 2, "cell": {"a": 5.954, "c": 12.894}, "sites": [["Rb", "4a", 0, 0.25, 0.125], ["I", "4b", 0, 0.25, 0.625], ["O", "16f", 0.1263, 0.0386, 0.7027]], "relaxed_in": "r²SCAN", "starting_structure": "a measured one from the Crystallography Open Database"}, "ground_state": {"method": "r²SCAN", "program": "our DFT code", "energy_above_hull_meV_per_atom": 93, "magnetic_order": "none"}, "notes_on_the_results": {"notes": ["The highest energy at which Rb 4p holds most of the states is −6.89 eV, and the next band begins 2.10 eV above that.", "The rest of the states lies in shells that aren't named, such as most elements' outer s, or in no orbital, as between the atoms. At the conduction-band bottom it is so large that the named shells are a poor description. Most metals' empty p shells aren't projected on, so their neighbours' counts and shares take in part of that weight."]}, "run_times": {"this_property": ["Our DFT code, r²SCAN single point with density of states (12 atoms, 5×5×5 k-mesh, 10×10×10 k-mesh for the density of states): 11 s on 16 vCPUs (AMD EPYC)."]}}